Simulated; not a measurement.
{"formula": "Au2Sn2Bi", "space_group": "P4/mbm", "property": "Bader charges", "method": {"name": "r²SCAN, with Bader's analysis of the density", "program": "our DFT code", "known_error": "In our tests on over 100 crystals, our DFT code's and VASP's mean charges of an element differed by 0.01 e in the median, and by about 0.3 e at most, in perchlorates, where our DFT code's match a calculation with all the electrons."}, "notes": ["A Bader charge is not an oxidation state: in a salt it's usually smaller, and in an alloy it also counts how the atoms share the space.", "Our own script averages the atoms' charges, and gives any maximum of the density on a bond between two like atoms of a non-metal or metalloid to those atoms.", "Electrons between the atoms, as in an electride, count as an atom's unless the density has a maximum there.", "The values leave out spin–orbit coupling."], "structure": {"cell": {"a": 7.911, "c": 3.811}, "sites": [["Au", "4g", 0.1306, 0.6306, 0], ["Sn", "4h", 0.3341, 0.8341, 0.5], ["Bi", "2a", 0, 0, 0]], "relaxed_in": "r²SCAN", "starting_structure": "a calculated one from the Alexandria database"}, "values": {"mean_charges_e": {"Au": -0.71, "Sn": 0.59, "Bi": 0.25}, "mean_basin_volumes_Å3": {"Au": 23.8, "Sn": 22.0, "Bi": 27.6}}, "ground_state": {"method": "r²SCAN", "program": "our DFT code", "energy_above_hull_meV_per_atom": 155, "magnetic_order": "none"}, "run_times": {"this_property": ["Our DFT code, r²SCAN single point with Bader charges (10 atoms, 400 k-points): 42 s on 4 vCPUs (Intel Xeon)."]}}